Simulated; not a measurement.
{"step": "Rh(hfac)(CO)2* → Rh(CO)2* + hfac*", "covered_by": "I*, 4 in the cell, or 2.5 a nm²", "abbreviations": {"hfac": "hexafluoroacetylacetonate, C5HO2F6"}, "face": "Rh(111)", "about": "Part of a network of reactions for the thermal atomic layer deposition of Rh on itself. The slab was cut from the crystal at rev-vdW-DF2's lattice (a = 3.811 Å), and is 6.6 Å thick, with its lowest 50% of atoms held. In rev-vdW-DF2's tests of this slab with Cl, CO and an adatom, a finer k-mesh than the energies' moved an energy of adsorption by up to 0.01 eV (0.6%), a wider cell (where the site was the same) by 0.04 eV (2.1%), and more held layers by 0.06 eV (3.0%), where the percentages are of those energies' mean size. The clean slab has no moment in rev-vdW-DF2, but r²SCAN+rVV10 has a magnetic state that is 3 meV an atom lower, which isn't used.", "method": "Plane-wave PAW DFT in our DFT code. rev-vdW-DF2 made the structures and vibrations, from starts that learned potentials proposed, and r²SCAN+rVV10, optB88-vdW and RPBE are single points on those structures. optB88-vdW is close kin to rev-vdW-DF2, so their agreement shows little. RPBE has no dispersion, so it binds large fragments too weakly, to the slab and to each other. A star marks what is adsorbed. Energies are electronic, with no zero-point energy unless they say so. PET-MAD ran with D3 dispersion. The slab is Rh100, with its lowest 50 atoms held, in a cell of 1.57 nm² by 25 Å, with a dipole correction. Its k-mesh is 2×2 shifted for structures and 3×3 for energies, which are extrapolated from a Gaussian smearing of 0.2 eV. Each energy had a search for lower electronic states. rev-vdW-DF2's also tested for a magnet, and the other methods have spin only where it found one. In a bond or a structure the slab's atoms are marked (s) and the layer's (l), and z is from the slab's highest atom under the layer alone. Atoms count as bonded within 1.22 times the sum of their covalent radii plus 0.1 Å, and hollows of different stacking aren't told apart. Wavenumbers are with the slab held still, so by the reduced mass the stretch of a bond to one of its atoms is too low, by up to about half where that atom is much the lighter. The layer is held still too, so the stretch of a heavy atom's bond to one of its light atoms can be several times too low. The layer's copies are spectators, and whatever the equation names is added to them. Every structure has that same count, which stay whole on the slab but are arranged anew, and its energy is taken against the layer alone, as its own search arranged it, which needn't be the lowest way. What is added can squeeze the spectators into the rest of a small cell, which can cost more than on a wide face at this coverage. Only a metal atom that is added, bare or in a complex, may bond to spectators, and not if one of its ligands is their like. Any other bond to one counts as another species, and so as another step. Whether such a layer would form, or last at a process's temperature, isn't tested here. Each reactant and product is at its lowest found, in a cell of its own with the whole layer. But Rh(hfac)(CO)2* was sought by landing the free molecule, so a lower form may lie behind a barrier. A path may pass through such a form, and the values still count from the given one.", "the_layer_alone_in_rev-vdW-DF2": {"copies_by_their_bonds": {"I to 3 Rh": 4}}, "search": "The learned potential PET-MAD began 32 scans, tried tops in 112 further arrangements of the spectators, and refined the lowest. DFT tried 3 of its lowest paths, and a lower one may exist. Moves between sites, of the spectators too, are taken to be faster than the step.", "known_errors": ["Against 15 barriers of small molecules on Ru, Rh, Ir and NiAl, derived from measurements (three are those of functionals that match molecular beams, one of them RPBE), the mean absolute error was 0.41 eV (46% of the mean size) in rev-vdW-DF2, 0.50 (55%) in r²SCAN+rVV10, 0.35 (39%) in optB88-vdW and 0.16 (18%) in RPBE. On average rev-vdW-DF2 put the 7 from the gas 0.56 eV (77%) too low, the 5 splittings on the surface 0.29 eV (31%) too low and the 3 recombinations 0.28 eV (22%) too high. In rev-vdW-DF2, 29 differences between them of over 0.2 eV (0.87 on average) were 58% off, and 86% had the right sign. So rev-vdW-DF2 missed our pass mark (0.2 eV and 25%, with differences under 50% off and 85% right in sign). RPBE met it. Trends between faces are barely tested. No measured case had a halogen, a precursor or a large ligand, or was on Mo or a silicide.", "In all 26 whole reactions that were checked against tabulated enthalpies (of metal halides, carbonyls and RuO₄), all four methods put the way from the gaseous precursor to the film too far uphill, by a mean 1.6 to 1.9 eV a molecule (47% to 57% of the mean size). Their spread doesn't show this error, and how it's shared among the steps is unknown.", "That check is of clean faces. Among spectators only two values were checked, water's binding among O on Ru and CO's barrier to burning among O on Rh (with 0.44 of a layer, against the measured 0.5), and the mean absolute error was 0.18 eV (20% of the mean size) in rev-vdW-DF2, 0.33 (37%) in r²SCAN+rVV10, 0.18 (21%) in optB88-vdW and 0.27 (30%) in RPBE. These are too few for a pass.", "A lower arrangement may exist. A fragment that is no step's reactant has seldom had such a start.", "Of 161 random states and tops on covered faces, a search twice as long from another seed found one lower by over 0.1 eV for 29 (18%), by 1.12 eV at most, and only a higher one for 25. It found one for 1 of the 2 that had none.", "In 14 random cases with no spin in the narrower cells, VASP's r²SCAN+rVV10 gave the saddles' heights over their two ends within 0.008 eV of this program's on average (1.0% of their mean size), and 0.04 eV at worst."], "outcome": "The top is a saddle that was converged on DFT's forces, with a negative curvature along its mode. DFT relaxations from its two sides gave the structures before and after it. Those could stop at 0.05 eV/Å, so either may be a shelf and no true minimum.", "top_above_the_reactants_eV": {"covered": {"rev-vdW-DF2": 1.06, "r²SCAN+rVV10": 1.18, "optB88-vdW": 1.02, "RPBE": 0.77, "range": "0.41 eV, 41% of their mean size (0.16 eV without RPBE)"}, "clean": {"rev-vdW-DF2": 0.87, "r²SCAN+rVV10": 0.89, "optB88-vdW": 0.9, "RPBE": 0.88}}, "top_above_the_free_molecule_eV": {"covered": {"rev-vdW-DF2": -2.22, "r²SCAN+rVV10": -2.94, "optB88-vdW": -2.34, "RPBE": 0.88, "range": "3.82 eV, 182% of their mean size (0.72 eV without RPBE)", "signs": "differ, but only by RPBE's"}, "clean": {"rev-vdW-DF2": -2.52, "r²SCAN+rVV10": -3.37, "optB88-vdW": -2.52, "RPBE": 0.47}}, "top_above_the_products_eV": {"covered": {"rev-vdW-DF2": 1.1, "r²SCAN+rVV10": 1.26, "optB88-vdW": 0.98, "RPBE": 0.95, "range": "0.31 eV, 29% of their mean size (0.28 eV without RPBE)"}, "clean": {"rev-vdW-DF2": 0.73, "r²SCAN+rVV10": 0.8, "optB88-vdW": 0.66, "RPBE": 0.77}}, "reaction_energy_eV": {"covered": {"rev-vdW-DF2": -0.04, "r²SCAN+rVV10": -0.09, "optB88-vdW": 0.04, "RPBE": -0.18, "range": "0.22 eV, of values near zero (0.13 eV without RPBE)", "signs": "differ"}, "clean": {"rev-vdW-DF2": 0.13, "r²SCAN+rVV10": 0.09, "optB88-vdW": 0.23, "RPBE": 0.11}}, "rise_of_the_top_from_the_clean_face_eV": {"rev-vdW-DF2": 0.29, "r²SCAN+rVV10": 0.42, "optB88-vdW": 0.17, "RPBE": 0.41, "range": "0.25 eV, 78% of their mean size (0.25 eV without RPBE)", "signs": "agree"}, "entrance": "PET-MAD pressed the molecule through the layer onto the slab and lifted it off in several ways, and DFT relaxed only the highest point of the lowest one or two, with the height of its centre held and springs that keep its bonds from stretching far, which can raise it. A point whose layer then moved by over 0.8 Å is passed over, so the easiest way in may be lower. It lay 3.3 Å from the slab, and at -0.77 eV against the free molecule in rev-vdW-DF2. So no clear barrier over the gas was seen, but the potential may hide one further in.", "rates": {"about": "By transition-state theory, at kT/h over the highest in free energy of the top and the two sides, with no tunnelling, diffusion or count of equivalent paths. Where two fragments meet, a constant is per site, and is to be multiplied by both coverages. The adsorbate's atoms vibrate harmonically on a rigid slab, with imaginary modes and those under 50 cm⁻¹ raised to that, which understates the entropy of what is loosely bound. They leave out the layer's own vibrations and the entropy of its arrangements.", "°C": [200, 300, 400], "forward": {"rev-vdW-DF2_zero_point_change_to_the_top_eV": -0.03, "rev-vdW-DF2_prefactor_over_the_top_at_300_°C_per_s": "3.5e+13", "log10_rate_constant_per_s": {"rev-vdW-DF2": [2.5, 4.5, 5.9], "r²SCAN+rVV10": [1.3, 3.5, 5.0], "optB88-vdW": [2.9, 4.8, 6.2], "RPBE": [5.6, 7.1, 8.1], "range": [4.3, 3.6, 3.1], "range_without_RPBE": [1.6, 1.3, 1.2]}}, "backward": {"rev-vdW-DF2_zero_point_change_to_the_top_eV": 0.0, "rev-vdW-DF2_prefactor_over_the_top_at_300_°C_per_s": "3.1e+13", "log10_rate_constant_per_s": {"rev-vdW-DF2": [1.7, 3.8, 5.3], "r²SCAN+rVV10": [0.0, 2.4, 4.1], "optB88-vdW": [3.0, 4.9, 6.2], "RPBE": [3.4, 5.2, 6.4], "range": [3.4, 2.8, 2.3], "range_without_RPBE": [3.0, 2.5, 2.1]}}, "from_the_gas": {"about": "Of an ideal gas that is trapped at every collision, and then either leaves or takes this step, on 15 sites a nm². It assumes a free way to where the path begins, which may be a ready hole in the layer, so the real chance may be orders of magnitude lower.", "collisions_per_site_and_s_at_10_Pa": [4200.0, 3800.0, 3500.0], "log10_chance_per_collision_if_the_way_in_is_free": {"rev-vdW-DF2": [0.0, 0.0, 0.0], "r²SCAN+rVV10": [0.0, 0.0, 0.0], "optB88-vdW": [0.0, 0.0, 0.0], "RPBE": [-15.5, -13.8, -12.7], "range": [15.5, 13.8, 12.7], "range_without_RPBE": [0.0, 0.0, 0.0]}}}, "in_rev-vdW-DF2": {"apart": {"Rh(hfac)(CO)2*": "Rh to 3 Rh; C to 1 Rh (×5); O to 1 Rh", "Rh(CO)2*": "Rh to 3 Rh; C to 1 Rh; C to 3 Rh", "hfac*": "O to 1 Rh; C to 1 Rh (×3); O to 2 Rh"}, "along_the_path": {"before": {"eV_against_the_top_on_the_structures_mesh": -0.61, "parting_Rh1–O11_Å": 2.13, "bonded": "Rh to 3 Rh; C to 1 Rh (×4); O to 1 Rh (×2)"}, "top": {"eV_against_the_top_on_the_structures_mesh": 0.0, "parting_Rh1–O11_Å": 2.87, "bonded": "Rh to 3 Rh; C to 1 Rh (×4); O to 1 Rh (×2)"}, "after": {"eV_against_the_top_on_the_structures_mesh": -0.36, "parting_Rh1–O11_Å": 3.8, "bonded": "Rh to 3 Rh; C to 1 Rh (×4); O to 1 Rh (×2)"}}, "at_the_top": {"bonds_to_the_slab_Å": {"Rh1–Rh(s)": [2.52, 2.71, 3.07], "C2–Rh(s)": [1.98], "O6–Rh(s)": [2.07], "C7–Rh(s)": [2.26], "C8–Rh(s)": [2.14], "C10–Rh(s)": [2.16], "O11–Rh(s)": [2.05]}, "own_bonds_Å": {"Rh1–C2": 1.98, "C2–O3": 1.18, "Rh1–C4": 1.85, "C4–O5": 1.16, "O6–C7": 1.32, "C7–C8": 1.45, "C8–C10": 1.48, "C10–O11": 1.36, "C10–C12": 1.54, "C12–F13": 1.36, "C12–F14": 1.36, "C12–F15": 1.35, "C7–C16": 1.54, "C16–F17": 1.36, "C16–F18": 1.35, "C16–F19": 1.35}, "bader_charge_e": -1.24, "bader_charges_e": {"Rh1": 0.34, "C2": 0.84, "O3": -1.09, "C4": 0.93, "O5": -1.11, "O6": -1.01, "C7": 0.64, "C8": -0.08, "C10": 0.55, "O11": -0.97, "C12": 1.73, "F13": -0.61, "F14": -0.65, "F15": -0.64, "C16": 1.73, "F17": -0.64, "F18": -0.61, "F19": -0.65}, "work_function_eV": {"the_layer_alone": 4.67, "with_it": 5.26}, "wavenumbers_cm-1": "65i 34 44 54 56 67 69 73 81 84 86 100 149 154 165 191 211 218 228 287 294 299 344 360 365 375 432 435 451 456 472 484 488 504 547 564 604 629 677 719 771 802 899 970 1013 1045 1054 1093 1101 1156 1190 1195 1276 1372 1781 1950 3057", "to_the_nearest_spectators_Å": ["F19–I(l) 3.18", "F14–I(l) 3.33", "F15–I(l) 3.36"], "structure_Å": "Rh1 0.00 0.00 2.17; C2 1.97 0.06 2.02; O3 2.79 0.07 2.87; C4 -0.55 1.26 3.42; O5 -0.80 2.15 4.11; O6 -1.84 -2.72 2.01; C7 -1.57 -3.99 2.22; C8 -0.29 -4.66 2.15; H9 -0.25 -5.64 2.64; C10 1.04 -4.00 2.05; O11 1.05 -2.65 1.87; C12 1.95 -4.34 3.24; F13 1.38 -3.91 4.40; F14 2.16 -5.67 3.38; F15 3.16 -3.74 3.15; C16 -2.60 -4.60 3.20; F17 -3.87 -4.59 2.71; F18 -2.62 -3.84 4.32; F19 -2.33 -5.87 3.59; Rh(s) -1.09 -0.09 -0.10; Rh(s) 1.71 -0.09 0.07; Rh(s) 0.30 2.18 0.03; Rh(s) -2.35 -2.46 0.02; Rh(s) -1.10 -4.81 0.17; Rh(s) 1.62 -4.76 0.12; Rh(s) 0.33 -2.38 -0.03; I(l) -2.35 -8.70 2.14; I(l) 2.94 -8.67 2.16; I(l) 5.78 -5.57 2.13"}}, "notes": ["Some of the clean face's values are from a cell of another width.", "In RPBE the reactant lies above the free molecule at this structure, so barriers and rates from that state mean little there."], "notes_on_the_results": {"doubts": ["Rh(CO)2* has a ligand that touches its Rh only by another atom than the usual C, which is 2.58 Å away.", "Rh(CO)2* on the clean face has a ligand that touches its Rh only by another atom than the usual C, which is 2.59 Å away."]}, "run_times": ["a search for a fragment's layers with the learned potential PET-MAD (120 atoms): 3,803 s on 16 vCPUs (Intel Xeon).", "anneals by molecular dynamics, and relaxations with a learned potential, and not DFT (104 atoms): 115 s on one shared H100.", "relaxations with a learned potential, and not DFT (104 atoms): 1 s on one shared H100.", "rev-vdW-DF2 relaxation of a slab in our DFT code, 4 runs (104 atoms): 93 to 183 s each on 16 vCPUs (AMD EPYC, Intel Xeon).", "rev-vdW-DF2 single point on a slab in our DFT code, with a search for lower electronic states, 3 runs (104 atoms): 63 to 2,181 s each on 16 vCPUs (AMD EPYC, Intel Xeon).", "a search for a fragment's poses with the learned potential PET-MAD (119 atoms): 3,265 s on 16 vCPUs (Intel Xeon).", "a search for a step's saddles with the learned potential PET-MAD, 2 runs (119 to 123 atoms): 2,594 to 3,100 s each on 16 vCPUs (AMD EPYC).", "a search for a fragment's poses among spectators with the learned potential PET-MAD (123 atoms): 2,879 s on 16 vCPUs (Intel Xeon).", "rev-vdW-DF2 search for a saddle and its ends in our DFT code, with the learned potential PET-MAD choosing the steps (123 atoms): 4,707 s on 16 vCPUs (Intel Xeon).", "r²SCAN+rVV10 single point on a slab in our DFT code, with a search for lower electronic states, 2 runs (104 to 123 atoms): 342 to 457 s each on 16 vCPUs (AMD EPYC).", "optB88-vdW single point on a slab in our DFT code, with a search for lower electronic states, 2 runs (104 to 123 atoms): 103 to 136 s each on 16 vCPUs (AMD EPYC).", "RPBE single point on a slab in our DFT code, with a search for lower electronic states, 2 runs (104 to 123 atoms): 90 to 120 s each on 16 vCPUs (AMD EPYC).", "a run of our DFT code that needed more memory (123 atoms): 2,026 s on 16 vCPUs (Intel Xeon).", "rev-vdW-DF2 single point on a slab in our DFT code, with a search for lower electronic states (123 atoms): 596 s on 32 vCPUs (AMD EPYC).", "rev-vdW-DF2 force constants of an adsorbate by finite differences in our DFT code, 4 runs (123 atoms): 1,348 to 4,196 s each on 16 vCPUs (AMD EPYC, Intel Xeon)."]}